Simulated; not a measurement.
{"formula": "Sr5Pd", "space_group": "Pmma", "property": "Bader charges", "method": {"name": "r²SCAN, with Bader's analysis of the density", "program": "our DFT code", "known_error": "In our tests on over 100 crystals, our DFT code's and VASP's mean charges of an element differed by 0.01 e in the median, and by about 0.3 e at most, in perchlorates, where our DFT code's match a calculation with all the electrons."}, "notes": ["Sites are numbered by element in the order of the structure's list, and are given only where an element's atoms differ by 0.05 e or more.", "A Bader charge is not an oxidation state: in a salt it's usually smaller, and in an alloy it also counts how the atoms share the space.", "Our own script averages the atoms' charges, and gives any maximum of the density on a bond between two like atoms of a non-metal or metalloid to those atoms."], "caution": "Some of these results are doubtful; see the notes after them.", "structure": {"cell": {"a": 11.762, "b": 4.517, "c": 10.226}, "sites": [["Sr", "2a", 0, 0, 0], ["Sr", "2e", 0.25, 0, 0.3864], ["Sr", "2f", 0.25, 0.5, 0.0396], ["Sr", "4j", 0.0834, 0.5, 0.6904], ["Pd", "2e", 0.25, 0, 0.8271]], "relaxed_in": "r²SCAN", "starting_structure": "a calculated one from the Alexandria database"}, "values": {"mean_charges_e": null}, "ground_state": {"method": "r²SCAN", "program": "our DFT code", "energy_above_hull_meV_per_atom": 47, "magnetic_order": "ferromagnetic", "kind_of_order_is_decided_in_this_method": false}, "notes_on_the_results": {"notes": ["A run for this analysis departs from the ground state's: a moment differs by 0.55 μB. So one of the two isn't converged, or they are in different states. For that reason its figures, which follow, don't count as the crystal's values.", "Bader charges, in e, as each element's mean: Sr +0.53 and Pd −2.49.", "The density has maxima away from the nuclei, whose 0.14 electrons per formula unit belong to no atom.", "Where an element's atoms differ, their charges by site are: Sr1 +0.05, Sr2 +0.33, Sr3 +0.68 and Sr4 +0.78.", "The atoms' regions have mean volumes, in Å³, of: Sr 42.5 and Pd 55.5.", "The remaining notes are on the crystal's structure and ground state.", "The magnetic order is undecided, since a rougher run with opposed spins, which are slight within the atomic spheres, ended near or below parallel spins and wasn't followed up. DFT often gives a metal weak moments that the real one lacks, so this one's may not be real."]}, "run_times": {"this_property": ["Our DFT code, r²SCAN single point with Bader charges, 2 runs (12 atoms, 192 k-points, spin-polarised): 4.6 to 11 min each on 16 vCPUs (AMD EPYC)."]}}